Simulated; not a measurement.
{"series": "Gases splitting across Si–O in amorphous SiOCN with 11% H", "what_changes": "the gas", "about": "These values are gathered from the members' own records, and the series may have further members that aren't given here. A pair of members is compared in the methods that have both. The methods disagree on it if two put it in opposite orders, each by more than any stated margin, and it's otherwise too close to tell if one is within that margin. Signs are counted likewise. A percentage is null where the mean size is within the margin. Agreement between methods doesn't show that they're right.", "quantities": [{"quantity": "the lowest top over the free gas, in eV", "methods_and_checks": ["Plane-wave PAW DFT in VASP 6.6.1, at Γ, in periodic amorphous cells with no surface, which a learned potential quenched or annealed and DFT relaxed. The learned potential PET-MAD searched the bonds, and r²SCAN+rVV10 repeated a few. The other methods are single points at its structures. A molecule H–Y splits across a bond M–X, to give M–Y and X–H. It reacts, with no second one to help it, and energies have no zero-point term. A top is a path's highest saddle, and its barrier counts from the lowest minimum found before it, inside the film. A lowest value is among the few bonds that DFT repeated, and a typical one is a mean over about three near the potential's median. Energies over the free gas include the strain of making room in a cell of fixed volume, which a surface would spare, and which can outweigh the bonds' own energies in a dense film or for a large molecule. At a metal, Y usually ends among several cations, of which M is only one and needn't be the nearest, so a film's different bonds can give much the same products. In a silicate X may have no second Si, so that the reaction there cuts no bridge between two Si. These reactions missed our thin check against measurements: the lowest energies of reaction were about 1.1 eV (530%) too low, the measured ones lay between our lowest and typical ones, and one of three orders was wrong. In small molecules all four functionals put such tops about 0.2 eV (15%) under CCSD(T)'s, so their agreement doesn't bound the error. A typical value is also unsure by about 0.2 eV (11 to 27%), from the choice of bonds. In films with a metal, a harder search moved values by up to 0.4 eV (about half their size), and a large molecule's typical ones by far more."], "members": [{"member": "H₂", "r²SCAN+rVV10": 1.71, "r²SCAN": 1.8, "rev-vdW-DF2": 1.76, "PBE0-D3(BJ)": 1.63}, {"member": "NH₃", "r²SCAN+rVV10": 0.25, "r²SCAN": 0.52, "rev-vdW-DF2": 0.17, "PBE0-D3(BJ)": 0.33}, {"member": "H₂O", "r²SCAN+rVV10": 0.23, "r²SCAN": 0.43, "rev-vdW-DF2": 0.36, "PBE0-D3(BJ)": 0.32}, {"member": "CH₃OH", "r²SCAN+rVV10": 0.0, "r²SCAN": 0.39, "rev-vdW-DF2": 0.01, "PBE0-D3(BJ)": 0.14}, {"member": "HF", "r²SCAN+rVV10": 0.09, "r²SCAN": 0.25, "rev-vdW-DF2": 0.13, "PBE0-D3(BJ)": 0.25}, {"member": "H₂S", "r²SCAN+rVV10": 0.9, "r²SCAN": 1.25, "rev-vdW-DF2": 0.86, "PBE0-D3(BJ)": 0.9}, {"member": "HCl", "r²SCAN+rVV10": 0.35, "r²SCAN": 0.65, "rev-vdW-DF2": 0.38, "PBE0-D3(BJ)": 0.41}, {"member": "HBr", "r²SCAN+rVV10": 0.29, "r²SCAN": 0.64, "rev-vdW-DF2": 0.33, "PBE0-D3(BJ)": 0.28}], "agreement": {"margin": 0.1, "all methods": {"on_each_member's_sign": {"agree": 6, "disagree": 0, "too_close_to_tell": 2}, "on_each_pair's_order": {"agree": 17, "disagree": 1, "too_close_to_tell": 10}}, "r²SCAN against r²SCAN+rVV10": {"on_each_member's_sign": {"agree": 6, "disagree": 0, "too_close_to_tell": 2}, "on_each_pair's_order": {"agree": 21, "disagree": 0, "too_close_to_tell": 7}, "mean_difference": 0.264, "mean_absolute_difference_as_percent_of_the_mean_size": 55.2, "mean_absolute_difference_in_changes_between_members_as_percent_of_their_mean_size": 21.5}, "rev-vdW-DF2 against r²SCAN+rVV10": {"on_each_member's_sign": {"agree": 6, "disagree": 0, "too_close_to_tell": 2}, "on_each_pair's_order": {"agree": 20, "disagree": 0, "too_close_to_tell": 8}, "mean_difference": 0.0225, "mean_absolute_difference_as_percent_of_the_mean_size": 11.0, "mean_absolute_difference_in_changes_between_members_as_percent_of_their_mean_size": 12.3}, "PBE0-D3(BJ) against r²SCAN+rVV10": {"on_each_member's_sign": {"agree": 6, "disagree": 0, "too_close_to_tell": 2}, "on_each_pair's_order": {"agree": 18, "disagree": 0, "too_close_to_tell": 10}, "mean_difference": 0.055, "mean_absolute_difference_as_percent_of_the_mean_size": 16.2, "mean_absolute_difference_in_changes_between_members_as_percent_of_their_mean_size": 16.6}}}, {"quantity": "the barrier at the bond with the lowest top, in eV", "methods_and_checks": ["Plane-wave PAW DFT in VASP 6.6.1, at Γ, in periodic amorphous cells with no surface, which a learned potential quenched or annealed and DFT relaxed. The learned potential PET-MAD searched the bonds, and r²SCAN+rVV10 repeated a few. The other methods are single points at its structures. A molecule H–Y splits across a bond M–X, to give M–Y and X–H. It reacts, with no second one to help it, and energies have no zero-point term. A top is a path's highest saddle, and its barrier counts from the lowest minimum found before it, inside the film. A lowest value is among the few bonds that DFT repeated, and a typical one is a mean over about three near the potential's median. Energies over the free gas include the strain of making room in a cell of fixed volume, which a surface would spare, and which can outweigh the bonds' own energies in a dense film or for a large molecule. At a metal, Y usually ends among several cations, of which M is only one and needn't be the nearest, so a film's different bonds can give much the same products. In a silicate X may have no second Si, so that the reaction there cuts no bridge between two Si. These reactions missed our thin check against measurements: the lowest energies of reaction were about 1.1 eV (530%) too low, the measured ones lay between our lowest and typical ones, and one of three orders was wrong. In small molecules all four functionals put such tops about 0.2 eV (15%) under CCSD(T)'s, so their agreement doesn't bound the error. A typical value is also unsure by about 0.2 eV (11 to 27%), from the choice of bonds. In films with a metal, a harder search moved values by up to 0.4 eV (about half their size), and a large molecule's typical ones by far more."], "members": [{"member": "H₂", "r²SCAN+rVV10": 1.83, "r²SCAN": 1.83, "rev-vdW-DF2": 1.88, "PBE0-D3(BJ)": 1.79}, {"member": "NH₃", "r²SCAN+rVV10": 0.91, "r²SCAN": 0.95, "rev-vdW-DF2": 0.8, "PBE0-D3(BJ)": 0.98}, {"member": "H₂O", "r²SCAN+rVV10": 0.88, "r²SCAN": 0.9, "rev-vdW-DF2": 0.97, "PBE0-D3(BJ)": 0.92}, {"member": "CH₃OH", "r²SCAN+rVV10": 0.81, "r²SCAN": 0.84, "rev-vdW-DF2": 0.81, "PBE0-D3(BJ)": 0.94}, {"member": "HF", "r²SCAN+rVV10": 0.71, "r²SCAN": 0.74, "rev-vdW-DF2": 0.71, "PBE0-D3(BJ)": 0.82}, {"member": "H₂S", "r²SCAN+rVV10": 1.53, "r²SCAN": 1.56, "rev-vdW-DF2": 1.49, "PBE0-D3(BJ)": 1.57}, {"member": "HCl", "r²SCAN+rVV10": 0.89, "r²SCAN": 0.93, "rev-vdW-DF2": 0.92, "PBE0-D3(BJ)": 0.97}, {"member": "HBr", "r²SCAN+rVV10": 0.89, "r²SCAN": 0.92, "rev-vdW-DF2": 0.93, "PBE0-D3(BJ)": 0.93}], "agreement": {"margin": 0.1, "all methods": {"on_each_member's_sign": {"agree": 8, "disagree": 0}, "on_each_pair's_order": {"agree": 15, "disagree": 0, "too_close_to_tell": 13}}, "r²SCAN against r²SCAN+rVV10": {"on_each_member's_sign": {"agree": 8, "disagree": 0}, "on_each_pair's_order": {"agree": 17, "disagree": 0, "too_close_to_tell": 11}, "mean_difference": 0.0275, "mean_absolute_difference_as_percent_of_the_mean_size": 2.6, "mean_absolute_difference_in_changes_between_members_as_percent_of_their_mean_size": 3.3}, "rev-vdW-DF2 against r²SCAN+rVV10": {"on_each_member's_sign": {"agree": 8, "disagree": 0}, "on_each_pair's_order": {"agree": 16, "disagree": 0, "too_close_to_tell": 12}, "mean_difference": 0.0075, "mean_absolute_difference_as_percent_of_the_mean_size": 4.3, "mean_absolute_difference_in_changes_between_members_as_percent_of_their_mean_size": 17.3}, "PBE0-D3(BJ) against r²SCAN+rVV10": {"on_each_member's_sign": {"agree": 8, "disagree": 0}, "on_each_pair's_order": {"agree": 16, "disagree": 0, "too_close_to_tell": 12}, "mean_difference": 0.0587, "mean_absolute_difference_as_percent_of_the_mean_size": 6.5, "mean_absolute_difference_in_changes_between_members_as_percent_of_their_mean_size": 14.7}}}, {"quantity": "the lowest energy of reaction, in eV", "methods_and_checks": ["Plane-wave PAW DFT in VASP 6.6.1, at Γ, in periodic amorphous cells with no surface, which a learned potential quenched or annealed and DFT relaxed. The learned potential PET-MAD searched the bonds, and r²SCAN+rVV10 repeated a few. The other methods are single points at its structures. A molecule H–Y splits across a bond M–X, to give M–Y and X–H. It reacts, with no second one to help it, and energies have no zero-point term. A top is a path's highest saddle, and its barrier counts from the lowest minimum found before it, inside the film. A lowest value is among the few bonds that DFT repeated, and a typical one is a mean over about three near the potential's median. Energies over the free gas include the strain of making room in a cell of fixed volume, which a surface would spare, and which can outweigh the bonds' own energies in a dense film or for a large molecule. At a metal, Y usually ends among several cations, of which M is only one and needn't be the nearest, so a film's different bonds can give much the same products. In a silicate X may have no second Si, so that the reaction there cuts no bridge between two Si. These reactions missed our thin check against measurements: the lowest energies of reaction were about 1.1 eV (530%) too low, the measured ones lay between our lowest and typical ones, and one of three orders was wrong. In small molecules all four functionals put such tops about 0.2 eV (15%) under CCSD(T)'s, so their agreement doesn't bound the error. A typical value is also unsure by about 0.2 eV (11 to 27%), from the choice of bonds. In films with a metal, a harder search moved values by up to 0.4 eV (about half their size), and a large molecule's typical ones by far more."], "members": [{"member": "H₂", "r²SCAN+rVV10": 0.03, "r²SCAN": 0.11, "rev-vdW-DF2": 0.19, "PBE0-D3(BJ)": -0.18}, {"member": "NH₃", "r²SCAN+rVV10": -0.96, "r²SCAN": -0.72, "rev-vdW-DF2": -0.9, "PBE0-D3(BJ)": -0.91}, {"member": "H₂O", "r²SCAN+rVV10": -1.16, "r²SCAN": -0.97, "rev-vdW-DF2": -0.85, "PBE0-D3(BJ)": -1.18}, {"member": "CH₃OH", "r²SCAN+rVV10": -0.93, "r²SCAN": -0.54, "rev-vdW-DF2": -0.58, "PBE0-D3(BJ)": -0.98}, {"member": "HF", "r²SCAN+rVV10": -1.44, "r²SCAN": -1.29, "rev-vdW-DF2": -1.24, "PBE0-D3(BJ)": -1.26}, {"member": "H₂S", "r²SCAN+rVV10": -0.25, "r²SCAN": 0.11, "rev-vdW-DF2": 0.02, "PBE0-D3(BJ)": -0.45}, {"member": "HCl", "r²SCAN+rVV10": -0.39, "r²SCAN": -0.09, "rev-vdW-DF2": -0.31, "PBE0-D3(BJ)": -0.35}, {"member": "HBr", "r²SCAN+rVV10": -0.36, "r²SCAN": -0.05, "rev-vdW-DF2": -0.09, "PBE0-D3(BJ)": -0.59}], "agreement": {"margin": 0.1, "all methods": {"on_each_member's_sign": {"agree": 4, "disagree": 2, "too_close_to_tell": 2}, "on_each_pair's_order": {"agree": 22, "disagree": 1, "too_close_to_tell": 5}}, "r²SCAN against r²SCAN+rVV10": {"on_each_member's_sign": {"agree": 4, "disagree": 1, "too_close_to_tell": 3}, "on_each_pair's_order": {"agree": 25, "disagree": 0, "too_close_to_tell": 3}, "mean_difference": 0.253, "mean_absolute_difference_as_percent_of_the_mean_size": 36.6, "mean_absolute_difference_in_changes_between_members_as_percent_of_their_mean_size": 21.2}, "rev-vdW-DF2 against r²SCAN+rVV10": {"on_each_member's_sign": {"agree": 5, "disagree": 0, "too_close_to_tell": 3}, "on_each_pair's_order": {"agree": 25, "disagree": 0, "too_close_to_tell": 3}, "mean_difference": 0.212, "mean_absolute_difference_as_percent_of_the_mean_size": 30.8, "mean_absolute_difference_in_changes_between_members_as_percent_of_their_mean_size": 20.8}, "PBE0-D3(BJ) against r²SCAN+rVV10": {"on_each_member's_sign": {"agree": 7, "disagree": 0, "too_close_to_tell": 1}, "on_each_pair's_order": {"agree": 24, "disagree": 0, "too_close_to_tell": 4}, "mean_difference": -0.055, "mean_absolute_difference_as_percent_of_the_mean_size": 17.8, "mean_absolute_difference_in_changes_between_members_as_percent_of_their_mean_size": 28.6}}}, {"quantity": "a typical top over the free gas, in eV", "methods_and_checks": ["Plane-wave PAW DFT in VASP 6.6.1, at Γ, in periodic amorphous cells with no surface, which a learned potential quenched or annealed and DFT relaxed. The learned potential PET-MAD searched the bonds, and r²SCAN+rVV10 repeated a few. The other methods are single points at its structures. A molecule H–Y splits across a bond M–X, to give M–Y and X–H. It reacts, with no second one to help it, and energies have no zero-point term. A top is a path's highest saddle, and its barrier counts from the lowest minimum found before it, inside the film. A lowest value is among the few bonds that DFT repeated, and a typical one is a mean over about three near the potential's median. Energies over the free gas include the strain of making room in a cell of fixed volume, which a surface would spare, and which can outweigh the bonds' own energies in a dense film or for a large molecule. At a metal, Y usually ends among several cations, of which M is only one and needn't be the nearest, so a film's different bonds can give much the same products. In a silicate X may have no second Si, so that the reaction there cuts no bridge between two Si. These reactions missed our thin check against measurements: the lowest energies of reaction were about 1.1 eV (530%) too low, the measured ones lay between our lowest and typical ones, and one of three orders was wrong. In small molecules all four functionals put such tops about 0.2 eV (15%) under CCSD(T)'s, so their agreement doesn't bound the error. A typical value is also unsure by about 0.2 eV (11 to 27%), from the choice of bonds. In films with a metal, a harder search moved values by up to 0.4 eV (about half their size), and a large molecule's typical ones by far more."], "members": [{"member": "H₂", "note": "It's over 3 bonds. M and X stay bonded at 2 of them.", "r²SCAN+rVV10": 2.8, "r²SCAN": 2.91, "rev-vdW-DF2": 2.75, "PBE0-D3(BJ)": 2.71}, {"member": "NH₃", "note": "It's over 3 bonds. M and X stay bonded at 1 of them. ", "r²SCAN+rVV10": 2.16, "r²SCAN": 2.43, "rev-vdW-DF2": 2.09, "PBE0-D3(BJ)": 2.16}, {"member": "H₂O", "note": "It's over 3 bonds. M and X stay bonded at 3 of them.", "r²SCAN+rVV10": 1.45, "r²SCAN": 1.67, "rev-vdW-DF2": 1.47, "PBE0-D3(BJ)": 1.53}, {"member": "CH₃OH", "note": "It's over 3 bonds. M and X stay bonded at 2 of them. A doubt at one of them: The path's own end is only 0.00 eV under its top, so the way on to the products' lowest form may pass higher.", "r²SCAN+rVV10": 2.18, "r²SCAN": 2.61, "rev-vdW-DF2": 2.2, "PBE0-D3(BJ)": 2.26}, {"member": "HF", "note": "It's over 3 bonds. M and X stay bonded at 3 of them. A doubt at one of them: The path's own end is only 0.17 eV under its top, so the way on to the products' lowest form may pass higher.", "r²SCAN+rVV10": 1.13, "r²SCAN": 1.29, "rev-vdW-DF2": 1.17, "PBE0-D3(BJ)": 1.28}, {"member": "H₂S", "note": "It's over 3 bonds. M and X stay bonded at 3 of them.", "r²SCAN+rVV10": 2.52, "r²SCAN": 2.89, "rev-vdW-DF2": 2.43, "PBE0-D3(BJ)": 2.44}, {"member": "HCl", "note": "It's over 3 bonds. The potential found a path of this reaction's own at only 14 of 24 random bonds. M and X stay bonded at 2 of them. A doubt at one of them: The path's stretches weren't all joined by saddles' own descents, so it may have a further hump.", "r²SCAN+rVV10": 1.81, "r²SCAN": 2.12, "rev-vdW-DF2": 1.77, "PBE0-D3(BJ)": 1.79}, {"member": "HBr", "note": "It's over 3 bonds. The potential found a path of this reaction's own at only 11 of 24 random bonds. M and X stay bonded at 2 of them. A doubt at one of them: The path's own end is only 0.18 eV under its top, so the way on to the products' lowest form may pass higher.", "r²SCAN+rVV10": 2.11, "r²SCAN": 2.48, "rev-vdW-DF2": 2.08, "PBE0-D3(BJ)": 1.99}], "agreement": {"margin": 0.1, "all methods": {"on_each_member's_sign": {"agree": 8, "disagree": 0}, "on_each_pair's_order": {"agree": 24, "disagree": 0, "too_close_to_tell": 4}}, "r²SCAN against r²SCAN+rVV10": {"on_each_member's_sign": {"agree": 8, "disagree": 0}, "on_each_pair's_order": {"agree": 24, "disagree": 0, "too_close_to_tell": 4}, "mean_difference": 0.28, "mean_absolute_difference_as_percent_of_the_mean_size": 13.9, "mean_absolute_difference_in_changes_between_members_as_percent_of_their_mean_size": 20.8}, "rev-vdW-DF2 against r²SCAN+rVV10": {"on_each_member's_sign": {"agree": 8, "disagree": 0}, "on_each_pair's_order": {"agree": 25, "disagree": 0, "too_close_to_tell": 3}, "mean_difference": -0.025, "mean_absolute_difference_as_percent_of_the_mean_size": 2.2, "mean_absolute_difference_in_changes_between_members_as_percent_of_their_mean_size": 8.7}, "PBE0-D3(BJ) against r²SCAN+rVV10": {"on_each_member's_sign": {"agree": 8, "disagree": 0}, "on_each_pair's_order": {"agree": 25, "disagree": 0, "too_close_to_tell": 3}, "mean_difference": 0.0, "mean_absolute_difference_as_percent_of_the_mean_size": 3.8, "mean_absolute_difference_in_changes_between_members_as_percent_of_their_mean_size": 17.8}}}, {"quantity": "a typical barrier, in eV", "methods_and_checks": ["Plane-wave PAW DFT in VASP 6.6.1, at Γ, in periodic amorphous cells with no surface, which a learned potential quenched or annealed and DFT relaxed. The learned potential PET-MAD searched the bonds, and r²SCAN+rVV10 repeated a few. The other methods are single points at its structures. A molecule H–Y splits across a bond M–X, to give M–Y and X–H. It reacts, with no second one to help it, and energies have no zero-point term. A top is a path's highest saddle, and its barrier counts from the lowest minimum found before it, inside the film. A lowest value is among the few bonds that DFT repeated, and a typical one is a mean over about three near the potential's median. Energies over the free gas include the strain of making room in a cell of fixed volume, which a surface would spare, and which can outweigh the bonds' own energies in a dense film or for a large molecule. At a metal, Y usually ends among several cations, of which M is only one and needn't be the nearest, so a film's different bonds can give much the same products. In a silicate X may have no second Si, so that the reaction there cuts no bridge between two Si. These reactions missed our thin check against measurements: the lowest energies of reaction were about 1.1 eV (530%) too low, the measured ones lay between our lowest and typical ones, and one of three orders was wrong. In small molecules all four functionals put such tops about 0.2 eV (15%) under CCSD(T)'s, so their agreement doesn't bound the error. A typical value is also unsure by about 0.2 eV (11 to 27%), from the choice of bonds. In films with a metal, a harder search moved values by up to 0.4 eV (about half their size), and a large molecule's typical ones by far more."], "members": [{"member": "H₂", "note": "It's over 3 bonds. M and X stay bonded at 2 of them.", "r²SCAN+rVV10": 2.8, "r²SCAN": 2.82, "rev-vdW-DF2": 2.73, "PBE0-D3(BJ)": 2.75}, {"member": "NH₃", "note": "It's over 3 bonds. M and X stay bonded at 1 of them. ", "r²SCAN+rVV10": 2.74, "r²SCAN": 2.77, "rev-vdW-DF2": 2.63, "PBE0-D3(BJ)": 2.73}, {"member": "H₂O", "note": "It's over 3 bonds. M and X stay bonded at 3 of them.", "r²SCAN+rVV10": 2.13, "r²SCAN": 2.15, "rev-vdW-DF2": 2.06, "PBE0-D3(BJ)": 2.13}, {"member": "CH₃OH", "note": "It's over 3 bonds. M and X stay bonded at 2 of them. A doubt at one of them: The path's own end is only 0.00 eV under its top, so the way on to the products' lowest form may pass higher.", "r²SCAN": 2.84, "rev-vdW-DF2": 2.72, "PBE0-D3(BJ)": 2.83}, {"member": "HF", "note": "It's over 3 bonds. M and X stay bonded at 3 of them. A doubt at one of them: The path's own end is only 0.17 eV under its top, so the way on to the products' lowest form may pass higher.", "r²SCAN+rVV10": 1.73, "r²SCAN": 1.75, "rev-vdW-DF2": 1.7, "PBE0-D3(BJ)": 1.79}, {"member": "H₂S", "note": "It's over 3 bonds. M and X stay bonded at 3 of them.", "r²SCAN+rVV10": 2.51, "r²SCAN": 2.53, "rev-vdW-DF2": 2.34, "PBE0-D3(BJ)": 2.49}, {"member": "HCl", "note": "It's over 3 bonds. The potential found a path of this reaction's own at only 14 of 24 random bonds. M and X stay bonded at 2 of them. A doubt at one of them: The path's stretches weren't all joined by saddles' own descents, so it may have a further hump.", "r²SCAN+rVV10": 1.99, "r²SCAN": 2.02, "rev-vdW-DF2": 1.86, "PBE0-D3(BJ)": 1.98}, {"member": "HBr", "note": "It's over 3 bonds. The potential found a path of this reaction's own at only 11 of 24 random bonds. M and X stay bonded at 2 of them. A doubt at one of them: The path's own end is only 0.18 eV under its top, so the way on to the products' lowest form may pass higher.", "r²SCAN+rVV10": 2.14, "r²SCAN": 2.18, "rev-vdW-DF2": 2.06, "PBE0-D3(BJ)": 2.11}]}, {"quantity": "a typical energy of reaction, in eV", "methods_and_checks": ["Plane-wave PAW DFT in VASP 6.6.1, at Γ, in periodic amorphous cells with no surface, which a learned potential quenched or annealed and DFT relaxed. The learned potential PET-MAD searched the bonds, and r²SCAN+rVV10 repeated a few. The other methods are single points at its structures. A molecule H–Y splits across a bond M–X, to give M–Y and X–H. It reacts, with no second one to help it, and energies have no zero-point term. A top is a path's highest saddle, and its barrier counts from the lowest minimum found before it, inside the film. A lowest value is among the few bonds that DFT repeated, and a typical one is a mean over about three near the potential's median. Energies over the free gas include the strain of making room in a cell of fixed volume, which a surface would spare, and which can outweigh the bonds' own energies in a dense film or for a large molecule. At a metal, Y usually ends among several cations, of which M is only one and needn't be the nearest, so a film's different bonds can give much the same products. In a silicate X may have no second Si, so that the reaction there cuts no bridge between two Si. These reactions missed our thin check against measurements: the lowest energies of reaction were about 1.1 eV (530%) too low, the measured ones lay between our lowest and typical ones, and one of three orders was wrong. In small molecules all four functionals put such tops about 0.2 eV (15%) under CCSD(T)'s, so their agreement doesn't bound the error. A typical value is also unsure by about 0.2 eV (11 to 27%), from the choice of bonds. In films with a metal, a harder search moved values by up to 0.4 eV (about half their size), and a large molecule's typical ones by far more."], "members": [{"member": "H₂", "note": "It's over 3 bonds. M and X stay bonded at 2 of them.", "r²SCAN+rVV10": 1.99, "r²SCAN": 2.09, "rev-vdW-DF2": 1.97, "PBE0-D3(BJ)": 1.84}, {"member": "NH₃", "note": "It's over 3 bonds. M and X stay bonded at 1 of them.", "r²SCAN+rVV10": 1.59, "r²SCAN": 1.87, "rev-vdW-DF2": 1.56, "PBE0-D3(BJ)": 1.57}, {"member": "H₂O", "note": "It's over 3 bonds. M and X stay bonded at 3 of them.", "r²SCAN+rVV10": 0.92, "r²SCAN": 1.15, "rev-vdW-DF2": 0.98, "PBE0-D3(BJ)": 0.99}, {"member": "CH₃OH", "note": "It's over 3 bonds. M and X stay bonded at 2 of them.", "r²SCAN+rVV10": 1.42, "r²SCAN": 1.87, "rev-vdW-DF2": 1.51, "PBE0-D3(BJ)": 1.45}, {"member": "HF", "note": "It's over 3 bonds. M and X stay bonded at 3 of them.", "r²SCAN+rVV10": 0.44, "r²SCAN": 0.61, "rev-vdW-DF2": 0.55, "PBE0-D3(BJ)": 0.57}, {"member": "H₂S", "note": "It's over 3 bonds. M and X stay bonded at 3 of them.", "r²SCAN+rVV10": 2.05, "r²SCAN": 2.43, "rev-vdW-DF2": 1.98, "PBE0-D3(BJ)": 1.92}, {"member": "HCl", "note": "It's over 3 bonds. The potential found a path of this reaction's own at only 14 of 24 random bonds. M and X stay bonded at 2 of them.", "r²SCAN+rVV10": 1.66, "r²SCAN": 1.97, "rev-vdW-DF2": 1.61, "PBE0-D3(BJ)": 1.62}, {"member": "HBr", "note": "It's over 3 bonds. The potential found a path of this reaction's own at only 11 of 24 random bonds. M and X stay bonded at 2 of them.", "r²SCAN+rVV10": 1.58, "r²SCAN": 1.96, "rev-vdW-DF2": 1.54, "PBE0-D3(BJ)": 1.49}], "agreement": {"margin": 0.1, "all methods": {"on_each_member's_sign": {"agree": 8, "disagree": 0}, "on_each_pair's_order": {"agree": 21, "disagree": 0, "too_close_to_tell": 7}}, "r²SCAN against r²SCAN+rVV10": {"on_each_member's_sign": {"agree": 8, "disagree": 0}, "on_each_pair's_order": {"agree": 21, "disagree": 0, "too_close_to_tell": 7}, "mean_difference": 0.288, "mean_absolute_difference_as_percent_of_the_mean_size": 19.7, "mean_absolute_difference_in_changes_between_members_as_percent_of_their_mean_size": 22.9}, "rev-vdW-DF2 against r²SCAN+rVV10": {"on_each_member's_sign": {"agree": 8, "disagree": 0}, "on_each_pair's_order": {"agree": 21, "disagree": 0, "too_close_to_tell": 7}, "mean_difference": 0.00625, "mean_absolute_difference_as_percent_of_the_mean_size": 4.0, "mean_absolute_difference_in_changes_between_members_as_percent_of_their_mean_size": 13.1}, "PBE0-D3(BJ) against r²SCAN+rVV10": {"on_each_member's_sign": {"agree": 8, "disagree": 0}, "on_each_pair's_order": {"agree": 23, "disagree": 0, "too_close_to_tell": 5}, "mean_difference": -0.025, "mean_absolute_difference_as_percent_of_the_mean_size": 5.7, "mean_absolute_difference_in_changes_between_members_as_percent_of_their_mean_size": 19.3}}}]}